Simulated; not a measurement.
{"formula": "CsCr(NH3)6(ClO4)2Cl2", "space_group": "R-3", "property": "orbital make-up of the electronic states", "method": {"name": "r²SCAN+U+rVV10 (U = 1 eV on Cr), with Löwdin's projections of the states", "program": "our DFT code", "known_error": "In our tests on eleven compounds of Cr to Ni, VASP's U, which acts on other orbitals than our DFT code's, gave the d states 1 to 9 points more of the valence edge, in one made the lowest empty state another band's, and moved the d states' centre up by up to 0.4 eV and the anion's p down by up to 0.6 in the five where those were compared, while another choice of orbitals often changes a share by 10 to 60% of itself."}, "notes": ["Our DFT code projects the states on free atoms' orbitals, made orthogonal by Löwdin's method, and our own script averages over energy, so counts and shares are approximate.", "A shell's centre is the mean energy of the middle 80% of its filled states, over all its element's atoms, and its marks are the means around their 10% and 90% points. Its count includes its share of the bonds, so a formally empty shell has one too.", "What a shell has below the lowest energy that is counted, as in the 2s bands of N, O and F, is left out, so its count can be short.", "Energies are from the valence-band top, and states are counted down to −12 eV, or −17 for Cs 5p. A shell may have gaps between its marks, so its centre is a mean and needn't be a level. Weight in a distant band can pull a mark far out, and the centre too.", "The U lowers the filled states of the shell that it acts on and raises the empty ones, so these figures depend on its size.", "The shares of the highest filled and the lowest empty state are means over any states that are degenerate with them. Those within 0.3 eV can differ, since a flatter band nearby can outweigh that state.", "The rest of the states lies in shells that aren't named, such as most elements' outer s, or in no orbital, as between the atoms. Most metals' empty p shells aren't projected on, so their neighbours' counts and shares take in part of that weight.", "The empty d shell of Cs isn't projected on, so the other atoms' shares take in part of that weight.", "These states are calculated without spin–orbit coupling, which would split Cs 5p.", "The remaining notes are on the crystal's structure and ground state.", "In our tests on oxides, the gap in r²SCAN with a U missed measured ones by 0.5 eV on average, and was about as often too wide as too narrow.", "r²SCAN+U+rVV10 can choose the wrong magnetic order, or give one to a crystal that really has none."], "caution": "The crystal's structure or ground state is in some doubt; see the notes after the results.", "structure": {"cell": {"a": 7.237, "c": 27.103}, "sites": [["Cs", "3a", 0, 0, 0], ["Cr", "3b", 0, 0, 0.5], ["O", "6c", 0, 0, 0.3648], ["O", "18f", 0.0693, 0.2134, 0.7067], ["N", "18f", 0.0661, 0.5765, 0.1227], ["H", "18f", 0.0369, 0.3257, 0.551], ["H", "18f", 0.0707, 0.5325, 0.8597], ["H", "18f", 0.0687, 0.5134, 0.0893], ["Cl", "6c", 0, 0, 0.1297], ["Cl", "6c", 0, 0, 0.3112]], "relaxed_in": "r²SCAN+U+rVV10 (U = 1 eV on Cr)", "starting_structure": "a measured one from the Crystallography Open Database"}, "values": {"filled_shells": {"Cs 5p": {"electrons_per_atom": 6.0, "centre_eV": -5.25, "lower_mark_eV": -5.9, "upper_mark_eV": -4.5}, "Cr 3d": {"electrons_per_atom": 4.2, "centre_eV": -1.03, "lower_mark_eV": -3.9, "upper_mark_eV": -0.1}, "O 2p": {"electrons_per_atom": 4.7, "centre_eV": -2.74, "lower_mark_eV": -7.5, "upper_mark_eV": -0.3}, "N 2p": {"electrons_per_atom": 4.3, "centre_eV": -4.64, "lower_mark_eV": -6.4, "upper_mark_eV": -1.7}, "H 1s": {"electrons_per_atom": 0.4, "centre_eV": -5.82, "lower_mark_eV": -6.7, "upper_mark_eV": -4.1}, "Cl 3p": {"electrons_per_atom": 3.5, "centre_eV": -1.26, "lower_mark_eV": -7.3, "upper_mark_eV": -0.2}}, "shares_within_0.3_eV_of_the_valence_band_top_percent": {"Cl 3p": 54, "O 2p": 22, "Cr 3d": 17, "N 2p": 5, "H 1s": 1, "the rest": 1}, "shares_within_0.3_eV_of_the_conduction_band_bottom_percent": {"Cr 3d": 72, "N 2p": 16, "H 1s": 2, "the rest": 8}, "shares_of_the_highest_filled_state_percent": {"Cl 3p": 47, "Cr 3d": 41, "N 2p": 7, "O 2p": 4, "H 1s": 1, "the rest": 1}, "shares_of_the_lowest_empty_state_percent": {"Cr 3d": 62, "N 2p": 23, "H 1s": 1, "Cl 3p": 1, "the rest": 13}, "other_spins_edge_below_the_valence_band_top_eV": 0.19, "other_spins_edge_above_the_conduction_band_bottom_eV": 0.28, "top_and_bottom_have_opposite_spins": false}, "ground_state": {"method": "r²SCAN+U+rVV10", "program": "our DFT code", "energy_above_hull_meV_per_atom": 406, "magnetic_order": "ferromagnetic", "kind_of_order_is_decided_in_this_method": false}, "notes_on_the_results": {"notes": ["The highest energy at which Cs 5p holds most of the states is −5.05 eV, and the next band begins 0.85 eV above that.", "The remaining notes are on the crystal's structure and ground state.", "The magnetic order is undecided, since the lowest states are too close to rank with confidence. The spins lie 7.2 Å or more apart and hardly couple, so they would be paramagnetic at all but the lowest temperatures."]}, "run_times": {"this_property": ["Our DFT code, r²SCAN+U+rVV10 single point with density of states (38 atoms, 4×4×4 k-mesh, 9×9×9 k-mesh for the density of states, spin-polarised): 1.8 min on 16 vCPUs (AMD EPYC)."]}}